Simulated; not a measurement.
{"material": "amorphous SiO₂/largely crystalline HfO₂ with an oxide layer of 50% C and 50% Dy", "family": "dipole layers between amorphous silica and largely crystalline hafnia", "design": {"dopant": "Dy", "codopant": "C", "share": 50}, "added_cations_1e14_per_cm2": {"C": 3.63, "Dy": 3.63}, "method": "Learned potentials made this structure. NEP89 quenched the two films, and PET-MAD relaxed them, and then, with every mass set to 25 u, melted the middle of the stack at 5000 K, held it at 3200 K for 4.5 ps, cooled it to 1400 K in 9 ps and then to 100 K, and relaxed it. r²SCAN in our DFT code at 500 eV (PAW, Γ point, dipole correction) then relaxed it for up to 12 steps, towards 0.12 eV/Å. Atoms tagged 0 stayed where the potentials put them, and those tagged 2 moved as one body. The undoped stacks' and crystalline oxides' values were calculated beforehand in our DFT code, with the same PAW files. A threshold shift is the vacuum step of a blank, which is the same stack with a layer of HfO₂, less this stack's. The learned potential is poor for open 4f shells, so it melted Y in place of Dy, and only the DFT relaxation tells the two apart. There Dy is trivalent, with its 4f electrons held in the core, so their levels are left out of the gap. In trials with C alone, no chain of bonds joined the silica to the hafnia in 12 of 16 cells. The shift of such a cell is that of two separate faces with the oxide between them, and not of a bonded gate stack. About half of the carbon was free CO₂.", "check_against_measurements": "This method missed its check: for six elements, differences between mean shifts were 0.32 V off, where 0.25 was allowed and predicting no change gives 0.44. That supports a large change's direction, and not its size. The other quantities are unchecked. No measured shift was compared for C. Measured with Dy alone, in other stacks: about −0.25 V from a 1 nm cap, of which an unknown share reached the interface (Van Elshocht et al., Journal of Vacuum Science and Technology B 27, 209, 2009).", "limits": "There is no silicon channel, gate metal or fixed charge, and the layer was put at the interface by hand. The potentials have no explicit long-range electrostatics. PET-MAD's energies favour large dipoles more than r²SCAN's do, so it probably exaggerates differences between layers. The slab's free faces can set its gap. The melt's height is fixed by an assumed volume for each oxide, which the added thickness mostly repeats.", "note": "This is one small glass. Its step scatters from glass to glass by 0.6 to 1.2 V, depending on the layer, so only the mean of many is a prediction. A state's shares are as our DFT code divides it among the atoms, and another division would give other shares.", "caution": "Some of these results are doubtful; see the notes after them.", "zero_of_the_shifts": "The blank only adds HfO₂ to HfO₂, which should shift nothing, yet its vacuum step lies 0.26 ± 0.05 V from that of the stack with no layer, for an unknown cause. So the zero of these shifts is unsure by about that much, and those from the blank were mostly more negative than the measured ones.", "threshold_shift_of_all_cells_V": {"mean": -0.302, "standard_error": 0.087, "cells": 124, "mean_from_the_stack_with_no_layer": -0.033}, "r2SCAN": {"vacuum_step_hafnia_less_silica_eV": -3.275, "slab_gap_eV": 2.704, "highest_filled_state_shares": {"O": 0.95, "Si": 0.04, "Hf": 0.0, "C": 0.0, "Dy": 0.01}, "lowest_empty_state_shares": {"O": 0.41, "Si": 0.0, "Hf": 0.54, "C": 0.0, "Dy": 0.04}, "threshold_shift_V": 1.417, "largest_force_left_eV_per_angstrom": 0.75, "dopants": {"C": {"effective_coordination_number": 2.24, "oxygen_bond_angstrom": 1.188, "share_of_its_oxygens_on_Si": 0.0, "share_of_its_oxygens_on_Hf": 0.44}, "Dy": {"effective_coordination_number": 4.71, "oxygen_bond_angstrom": 2.222, "share_of_its_oxygens_on_Si": 0.35, "share_of_its_oxygens_on_Hf": 0.75}}, "Si_O_Si_bridges": 43, "oxygens_on_one_Si": 10, "O_O_bonds": 0}, "structure_from_the_learned_potentials": {"cell_angstrom": [10.5, 10.5, 30.0], "elements": "O O Si O Si O O O O O Si Si O O O O O O O Si O O Si O O O O O Si O O O O Si O Si O Si O O Si O O O Si O O O Si O Si Si Si Si Si O O O O O O O O O Si Si Si Si O Si O Si Hf O O O Hf Hf O O O O O O Hf Hf O O O O O O O O O O O O O O O Hf Hf O O Hf Hf O O Hf Hf O O O Hf O O Hf Hf Hf O Hf O O O O O Hf O O Hf Hf O Hf O O O O Hf Hf O O Hf Hf O O O O O O C O O O O O O Dy Dy C O C O Dy C Dy", "tags": "0001001101111000001110110011010100000101011001001011111111001111100000001122122121212221211112212222221121111222212211221121211222112111121211121111111111111111111111", "positions_angstrom": [[3.497, 2.172, 6.365], [4.709, 10.22, 8.692], [0.591, 2.062, 8.727], [7.368, 2.538, 9.155], [2.102, 1.363, 6.375], [1.678, 7.81, 5.267], [0.865, 1.971, 10.325], [2.929, 4.551, 12.881], [9.574, 1.588, 8.383], [8.39, 0.747, 10.756], [7.463, 4.058, 9.696], [10.051, 4.945, 10.952], [6.913, 4.343, 11.155], [1.025, 2.388, 5.71], [9.637, 4.157, 6.458], [4.038, 8.484, 5.919], [7.383, 0.137, 8.334], [5.687, 0.768, 6.525], [5.175, 8.035, 10.592], [2.723, 4.775, 11.241], [9.674, 6.515, 10.693], [10.448, 8.305, 9.0], [4.626, 1.013, 9.665], [9.151, 4.203, 9.789], [1.365, 6.654, 7.648], [8.922, 6.267, 8.078], [7.78, 7.987, 9.855], [2.416, 7.946, 9.899], [2.509, 8.99, 6.025], [8.726, 6.1, 14.898], [2.26, 10.498, 5.5], [5.736, 1.056, 10.823], [4.19, 7.248, 8.296], [8.236, 1.189, 9.202], [9.948, 6.637, 5.732], [6.011, 10.142, 7.666], [7.526, 5.428, 6.038], [3.925, 7.299, 9.885], [5.747, 3.474, 6.44], [6.897, 9.483, 11.91], [4.978, 2.168, 6.979], [9.658, 4.46, 12.417], [2.155, 2.04, 12.68], [4.911, 2.234, 8.622], [9.001, 5.64, 6.587], [6.955, 6.98, 12.3], [5.216, 6.1, 6.4], [1.629, 1.094, 7.924], [2.315, 2.008, 11.034], [0.963, 3.523, 8.087], [6.735, 8.038, 11.156], [9.18, 7.284, 9.358], [6.122, 2.234, 14.016], [3.147, 3.072, 13.537], [9.412, 5.35, 16.097], [3.717, 5.888, 10.666], [8.131, 4.628, 16.982], [3.219, 0.816, 10.459], [6.573, 4.87, 8.493], [2.074, 9.091, 7.578], [7.077, 1.408, 13.017], [3.159, 3.33, 10.638], [5.752, 6.852, 15.263], [4.679, 2.58, 13.372], [7.027, 0.545, 11.633], [6.244, 4.941, 6.886], [4.938, 7.596, 6.928], [1.471, 7.997, 8.573], [6.199, 8.6, 7.2], [1.042, 6.544, 6.049], [1.518, 5.007, 5.765], [0.704, 3.779, 6.484], [8.31, 5.586, 18.888], [7.521, 9.649, 17.765], [6.339, 6.469, 22.918], [9.839, 3.946, 22.728], [6.471, 3.487, 20.741], [8.088, 5.353, 23.21], [8.084, 9.232, 24.664], [7.93, 2.241, 21.023], [6.339, 3.944, 22.726], [6.564, 4.282, 18.899], [2.838, 6.468, 22.919], [4.18, 9.353, 13.548], [4.588, 5.354, 23.21], [1.087, 0.106, 23.196], [8.092, 6.794, 24.73], [8.057, 4.904, 20.961], [9.838, 1.225, 22.91], [4.111, 1.055, 17.31], [8.116, 9.38, 20.44], [1.186, 4.948, 10.81], [1.395, 7.841, 19.707], [4.586, 9.233, 24.668], [4.588, 6.793, 24.733], [1.048, 2.539, 20.932], [6.335, 9.197, 22.714], [4.586, 3.98, 24.679], [9.838, 6.471, 22.908], [4.586, 1.538, 24.724], [9.838, 9.2, 22.712], [6.339, 7.943, 24.3], [5.819, 0.105, 17.036], [4.965, 2.065, 20.549], [2.838, 9.194, 22.714], [6.467, 8.681, 19.358], [9.635, 3.247, 20.778], [1.298, 1.718, 17.236], [5.903, 0.338, 19.516], [1.087, 5.354, 23.209], [9.838, 7.941, 24.295], [1.089, 3.98, 24.681], [1.088, 1.537, 24.727], [4.716, 4.02, 17.068], [2.838, 7.943, 24.301], [2.837, 1.22, 22.908], [6.378, 9.079, 15.288], [6.571, 3.364, 16.699], [9.838, 2.687, 24.308], [6.338, 2.686, 24.306], [10.447, 4.177, 15.752], [8.856, 0.624, 17.831], [8.087, 3.979, 24.682], [2.647, 2.9, 15.082], [2.836, 3.944, 22.725], [6.855, 6.901, 18.554], [2.779, 2.486, 19.164], [4.586, 0.104, 23.194], [1.083, 6.792, 24.73], [6.338, 1.221, 22.912], [1.095, 1.203, 19.328], [2.646, 3.908, 20.601], [8.088, 1.538, 24.728], [3.133, 2.647, 17.145], [10.003, 4.423, 19.224], [4.576, 4.739, 20.875], [1.193, 5.254, 21.062], [1.086, 9.232, 24.666], [0.767, 6.06, 19.1], [8.088, 0.107, 23.195], [4.875, 7.604, 20.189], [2.636, 5.195, 18.881], [10.029, 8.909, 20.359], [2.838, 2.686, 24.304], [6.813, 3.615, 14.6], [9.993, 6.222, 17.414], [4.319, 0.022, 21.0], [9.284, 1.076, 16.044], [9.745, 1.87, 19.213], [9.496, 7.018, 19.849], [3.222, 8.779, 13.233], [7.071, 1.746, 17.721], [5.934, 1.483, 15.444], [10.461, 8.628, 15.569], [2.252, 8.209, 12.962], [1.17, 10.283, 20.917], [5.036, 8.991, 17.88], [4.851, 5.786, 18.858], [7.753, 5.188, 13.05], [0.288, 9.506, 14.908], [0.657, 10.395, 14.243], [6.084, 7.945, 15.259], [10.39, 9.986, 18.67], [0.377, 2.234, 15.254], [5.081, 0.823, 20.322], [3.086, 8.663, 20.625]]}, "structure_after_r2SCAN": {"cell_angstrom": [10.5, 10.5, 30.0], "elements": "O O Si O Si O O O O O Si Si O O O O O O O Si O O Si O O O O O Si O O O O Si O Si O Si O O Si O O O Si O O O Si O Si Si Si Si Si O O O O O O O O O Si Si Si Si O Si O Si Hf O O O Hf Hf O O O O O O Hf Hf O O O O O O O O O O O O O O O Hf Hf O O Hf Hf O O Hf Hf O O O Hf O O Hf Hf Hf O Hf O O O O O Hf O O Hf Hf O Hf O O O O Hf Hf O O Hf Hf O O O O O O C O O O O O O Dy Dy C O C O Dy C Dy", "tags": "0001001101111000001110110011010100000101011001001011111111001111100000001122122121212221211112212222221121111222212211221121211222112111121211121111111111111111111111", "positions_angstrom": [[3.497, 2.172, 6.365], [4.709, 10.22, 8.692], [0.591, 2.062, 8.727], [7.352, 2.522, 9.13], [2.102, 1.363, 6.375], [1.678, 7.81, 5.267], [0.839, 1.989, 10.323], [2.856, 4.728, 12.671], [9.574, 1.588, 8.383], [8.393, 0.781, 10.765], [7.482, 4.04, 9.639], [10.092, 4.902, 10.831], [6.976, 4.317, 11.113], [1.025, 2.388, 5.71], [9.637, 4.157, 6.458], [4.038, 8.484, 5.919], [7.383, 0.137, 8.334], [5.687, 0.768, 6.525], [5.156, 8.174, 10.562], [2.709, 4.865, 11.027], [9.532, 6.45, 10.705], [10.448, 8.305, 9.0], [4.628, 1.014, 9.651], [9.171, 4.165, 9.695], [1.365, 6.654, 7.648], [8.922, 6.267, 8.078], [7.782, 8.05, 9.847], [2.412, 7.99, 9.91], [2.509, 8.99, 6.025], [8.933, 6.41, 14.477], [2.26, 10.498, 5.5], [5.726, 1.055, 10.82], [4.19, 7.248, 8.296], [8.236, 1.189, 9.202], [9.948, 6.637, 5.732], [6.011, 10.142, 7.666], [7.526, 5.428, 6.038], [3.938, 7.392, 9.863], [5.747, 3.474, 6.44], [6.919, 9.522, 11.944], [4.978, 2.168, 6.979], [9.817, 4.334, 12.305], [2.164, 2.16, 12.594], [4.911, 2.234, 8.622], [9.001, 5.64, 6.587], [6.842, 7.014, 12.226], [5.216, 6.1, 6.4], [1.629, 1.094, 7.924], [2.312, 2.05, 10.955], [0.963, 3.523, 8.087], [6.706, 8.116, 11.119], [9.158, 7.297, 9.349], [6.1, 2.458, 13.832], [3.174, 3.275, 13.293], [9.509, 5.7, 15.74], [3.78, 5.939, 10.557], [8.143, 5.092, 16.577], [3.222, 0.846, 10.448], [6.573, 4.87, 8.493], [2.074, 9.091, 7.578], [7.042, 1.464, 13.0], [3.122, 3.38, 10.513], [5.45, 7.159, 15.477], [4.707, 2.826, 13.107], [7.024, 0.578, 11.624], [6.244, 4.941, 6.886], [4.938, 7.596, 6.928], [1.471, 7.997, 8.573], [6.199, 8.6, 7.2], [1.042, 6.544, 6.049], [1.518, 5.007, 5.765], [0.704, 3.779, 6.484], [8.342, 6.025, 18.476], [7.421, 9.975, 17.492], [6.396, 6.714, 22.454], [9.896, 4.191, 22.264], [6.528, 3.832, 20.276], [8.146, 5.599, 22.746], [8.142, 9.478, 24.2], [7.973, 2.594, 20.56], [6.396, 4.19, 22.262], [6.607, 4.705, 18.465], [2.896, 6.714, 22.455], [3.143, 8.503, 13.795], [4.645, 5.6, 22.746], [1.144, 0.352, 22.732], [8.149, 7.039, 24.266], [8.088, 5.246, 20.529], [9.895, 1.471, 22.446], [3.915, 1.165, 17.134], [8.204, 9.849, 20.195], [1.193, 5.078, 10.552], [1.426, 8.194, 19.314], [4.643, 9.479, 24.203], [4.646, 7.038, 24.269], [1.072, 2.859, 20.461], [6.393, 9.442, 22.25], [4.644, 4.225, 24.215], [9.896, 6.717, 22.444], [4.644, 1.783, 24.26], [9.896, 9.445, 22.248], [6.396, 8.189, 23.836], [5.73, 0.489, 16.925], [4.92, 2.45, 20.226], [2.896, 9.44, 22.249], [6.481, 9.054, 19.274], [9.688, 3.587, 20.289], [1.293, 2.041, 16.808], [6.069, 0.851, 19.212], [1.145, 5.599, 22.744], [9.896, 8.187, 23.831], [1.146, 4.226, 24.216], [1.145, 1.783, 24.262], [4.718, 4.272, 16.776], [2.896, 8.188, 23.837], [2.895, 1.466, 22.444], [5.642, 9.452, 15.158], [6.603, 3.748, 16.417], [9.896, 2.933, 23.844], [6.395, 2.932, 23.842], [10.509, 4.474, 15.516], [8.85, 0.923, 17.408], [8.144, 4.225, 24.218], [2.656, 3.2, 14.815], [2.894, 4.19, 22.261], [6.869, 7.363, 18.31], [2.78, 2.868, 18.735], [4.644, 0.35, 22.73], [1.141, 7.038, 24.266], [6.395, 1.466, 22.448], [1.106, 1.54, 18.845], [2.69, 4.244, 20.157], [8.145, 1.783, 24.264], [3.171, 2.87, 16.754], [9.999, 4.8, 18.762], [4.637, 5.055, 20.449], [1.18, 5.524, 20.624], [1.144, 9.478, 24.202], [0.808, 6.416, 18.7], [8.145, 0.353, 22.731], [4.941, 7.848, 20.042], [2.694, 5.624, 18.519], [10.099, 9.267, 19.959], [2.895, 2.932, 23.84], [6.864, 3.829, 14.338], [10.06, 6.635, 17.022], [4.465, 0.332, 20.583], [9.255, 1.502, 15.652], [9.758, 2.206, 18.737], [9.528, 7.395, 19.471], [2.209, 7.956, 13.341], [7.111, 2.117, 17.389], [5.737, 1.85, 15.304], [9.463, 9.19, 15.055], [1.269, 7.422, 12.912], [1.221, 10.616, 20.476], [4.87, 9.426, 18.037], [4.892, 6.191, 18.518], [7.894, 5.322, 12.822], [-0.478, 9.919, 14.365], [0.138, 10.62, 13.665], [5.556, 8.295, 15.298], [10.394, 10.318, 18.241], [0.368, 2.598, 14.757], [5.156, 1.235, 19.976], [3.205, 9.074, 20.01]]}, "notes_on_the_results": {"known_limit": "Where our DFT code holds a lanthanide's 4f shell in the core, it uses pslibrary's PAW files with an added f projector. That projector was set by agreement with VASP, so a repeat in VASP isn't wholly independent. "}, "run_times": ["melt and quench of 2 cells with the learned potential PET-MAD, 64 runs (166 atoms): 3,417 to 6,874 s each on 4 vCPUs (AMD EPYC, Intel Xeon).", "r²SCAN relaxation in our DFT code, 124 runs (166 atoms): 164 to 922 s each on 16 vCPUs (AMD EPYC, Intel Xeon).", "HSE06 single point in our DFT code, 4 runs (166 atoms): 474 to 797 s each on 16 vCPUs (AMD EPYC, Intel Xeon)."]}